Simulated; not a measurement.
{"formula": "CuAs2Cl", "space_group": "R3m", "property": "orbital make-up of the electronic states", "method": {"name": "r²SCAN+rVV10, with Löwdin's projections of the states", "program": "our DFT code", "known_error": "In our tests on 61 crystals, our DFT code and VASP agreed within 0.05 eV on a centre and 1 point on a share nine times in ten, but another choice of orbitals often changes a share by 10 to 60% of itself, and typically moves a centre by 0.1 eV, or by 0.3 for an early metal's d and 0.7 for a metal's p."}, "notes": ["Our DFT code projects the states on free atoms' orbitals, made orthogonal by Löwdin's method, and our own script averages over energy, so counts and shares are approximate.", "A shell's centre is the mean energy of the middle 80% of its filled states, over all its element's atoms, and its marks are the means around their 10% and 90% points. Its count includes its share of the bonds, so a formally empty shell has one too.", "Energies are from the valence-band top, and states are counted down to −12 eV, or −17 for As 4s, As 4p and Cl 3p. A shell may have gaps between its marks, so its centre is a mean and needn't be a level. Weight in a distant band can pull a mark far out, and the centre too.", "The shares of the highest filled and the lowest empty state are means over any states that are degenerate with them. Those within 0.3 eV can differ, since a flatter band nearby can outweigh that state.", "The rest of the states lies in shells that aren't named, such as most elements' outer s, or in no orbital, as between the atoms. Most metals' empty p shells aren't projected on, so their neighbours' counts and shares take in part of that weight.", "The remaining notes are on the crystal's structure and ground state.", "r²SCAN binds monovalent Cu in halides too weakly against divalent Cu and the metal, by 0.3 to 0.5 eV for each Cu atom in our tests against measurement. So it makes the real CuCl, CuBr and CuI unstable, and halides with less Cu too stable.", "r²SCAN+rVV10 puts Cu's and Ag's filled d levels too high, so such a compound's gap is typically 0.6 to 1.1 eV too narrow, and can close."], "values": {"filled_shells": {"Cu 3d": {"electrons_per_atom": 9.7, "centre_eV": -1.5, "lower_mark_eV": -3.5, "upper_mark_eV": -0.6}, "As 4s": {"electrons_per_atom": 1.8, "centre_eV": -10.56, "lower_mark_eV": -14.0, "upper_mark_eV": -4.3}, "As 4p": {"electrons_per_atom": 3.2, "centre_eV": null, "lower_mark_eV": null, "upper_mark_eV": -0.9}, "Cl 3p": {"electrons_per_atom": 5.6, "centre_eV": -4.2, "lower_mark_eV": -5.7, "upper_mark_eV": -0.9}}, "shares_within_0.3_eV_of_the_valence_band_top_percent": {"Cu 3d": 47, "As 4p": 25, "Cl 3p": 21, "As 4s": 4, "the rest": 3}, "shares_within_0.3_eV_of_the_conduction_band_bottom_percent": {"As 4p": 68, "Cl 3p": 6, "Cu 3d": 4, "As 4s": 2, "the rest": 21}, "shares_of_the_highest_filled_state_percent": {"Cu 3d": 37, "As 4p": 31, "Cl 3p": 24, "As 4s": 5, "the rest": 4}, "shares_of_the_lowest_empty_state_percent": {"As 4p": 69, "Cl 3p": 7, "Cu 3d": 2, "the rest": 22}}, "structure": {"cell": {"a": 3.584, "c": 22.017}, "sites": [["Cu", "3a", 0, 0, 0], ["As", "3a", 0, 0, 0.2498], ["As", "3a", 0, 0, 0.5189], ["Cl", "3a", 0, 0, 0.7152]], "relaxed_in": "r²SCAN+rVV10", "starting_structure": "a calculated one from the Alexandria database"}, "ground_state": {"method": "r²SCAN+rVV10", "program": "our DFT code", "energy_above_hull_meV_per_atom": 92, "magnetic_order": "none"}, "notes_on_the_results": {"notes": ["Part of As 4p lies far down, among the s bands, which pull its lower mark down to −9.0 eV, and can pull its centre too, which comes out at −3.54 eV, so neither is given as a value.", "The remaining notes are on the crystal's structure and ground state.", "The crystal lies 92 meV per atom above another structure of this formula, one from our own calculations in space group R3m too but with its atoms arranged differently."]}, "run_times": {"this_property": ["Our DFT code, r²SCAN+rVV10 single point with density of states (4 atoms, 10×10×10 k-mesh, 18×18×18 k-mesh for the density of states): 12 s on 16 vCPUs (AMD EPYC)."]}}